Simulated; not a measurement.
{"formula": "Ga2P3O9F3", "space_group": "P6_3/m", "property": "large polarons", "method": {"name": "r²SCAN, by Fröhlich's model and Feynman's solution of it, from the band masses, the Born charges and the vibrations at Γ", "program": "dft", "known_error": "In our tests on six simple semiconductors and halides, the electrons' coupling lay within 20% of the value that follows from measurements in five (listed by Devreese, arXiv:cond-mat/0004497) and was half of it in CuCl (whose measured phonon we took from memory), and holes, edges of d or f bands and compounds of Pb, Bi or Po weren't tested."}, "notes": ["Masses are in electron masses, at the polar phonons' energy from each band edge, and α is the Fröhlich coupling. The model leaves out short-range forces, which can trap a carrier whatever its α.", "The remaining notes are on the crystal's structure and ground state.", "The gap in r²SCAN is typically 20 to 30% too narrow, by our tests."], "values": {"electron_frohlich_coupling": 2.54, "electron_polaron_binding_meV": 179, "electron_polaron_mass_m_e": 0.92, "hole_frohlich_coupling": 14.5, "hole_polaron_binding_meV": null, "hole_polaron_mass_m_e": null, "mean_longitudinal_polar_phonon_meV": 68}, "structure": {"cell": {"a": 8.246, "c": 7.247}, "sites": [["Ga", "4f", "1/3", "2/3", 0.0495], ["P", "6h", 0.3742, 0.0435, 0.25], ["O", "6h", 0.1381, 0.5226, 0.25], ["O", "12i", 0.1533, 0.7039, 0.5744], ["F", "6h", 0.0253, 0.1893, 0.25]], "relaxed_in": "r²SCAN", "starting_structure": "a guess, made by putting other elements into another crystal's structure, and relaxing or resizing it with learned potentials"}, "ground_state": {"method": "r²SCAN", "program": "dft", "energy_above_hull_meV_per_atom": 0, "magnetic_order": "none"}, "notes_on_the_results": {"notes": ["ε∞ is 2.42 and ε₀ is 5.50, and 1/ε∞ − 1/ε₀, as a mean over directions, is 0.230. The longitudinal polar modes that screen most lie between 31 and 159 meV. One mean stands for them only roughly.", "Electrons, at Γ: the conductivity mass is 0.55, and α uses ⟨√m⟩² = 0.56. Summed over the polar modes, α is 2.54, and with a mean phonon of 68 meV the length √(ħ/2mω) is 10.0 Å. The polaron is bound by 179 meV, and its mass is 0.92.", "Holes, at K: the conductivity mass is 16, and α uses ⟨√m⟩² = 18. Summed over the polar modes, α is 14.47, and with a mean phonon of 69 meV the length √(ħ/2mω) is 1.7 Å. The polaron is bound by 1720 meV, and its mass is 21000. With the band's anisotropy, the coupling is taken to add to the polaron's mass as α = 16.90 would in a round band. By direction and band, the masses run from about 8.9 to 42 or more, so one mass stands for them only roughly. The polaron's binding and mass count as no value, since so strongly coupled a carrier may well trap itself and hop, which a large polaron's model doesn't describe."]}, "run_times": {"this_property": ["r²SCAN DFPT Γ-point phonons, permittivity and Born charges with their ground state (34 atoms, 36 k-points, further k-points of its own for the field's response): 2.0 min on 16 vCPUs (Intel Xeon).", "r²SCAN single point with band energies, 2 runs (34 atoms, 36 k-points): 13 s (bands at 71 k-points) and 23 s (bands at 49 k-points) on 16 vCPUs.", "r²SCAN single point with band energies (34 atoms, 36 k-points, bands at 1 k-point): 28 s on 4 vCPUs (Intel Xeon).", "Together these used 43 vCPU-minutes."]}}